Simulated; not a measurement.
{"subject": "Segregation of Ta in place of Co to the coincidence interface of Si-terminated CoSi2(111) with N-terminated WC-type TaN(0001)", "series": ["Guests in place of Co at the coincidence interface of Si-terminated CoSi2(111) with N-terminated WC-type TaN(0001), in which the guest changes", "Ta in place of Co at the interfaces of CoSi2 (fluorite), in which the other material or the faces that meet changes"], "method": "Plane-wave PAW r²SCAN, at a cutoff of 510 eV, with no spin–orbit coupling, zero-point energy or entropy. The periodic cell has 189 sites and one guest for every 0.86 nm² of the interface, 9.9 Å from its images. Its size is fixed, and its second interface, whose atoms are held, is 15.2 Å away across the CoSi2. The learned potential PET-MAD proposed forms at the interface from 51 starts. r²SCAN relaxed 5 of those forms, mostly the likeliest to be lowest. The perfect crystal, in a cell of 96 sites, was searched likewise. Throughout, the perfect crystal included, the guest replaces one Co atom. It may prefer another sort of site, which isn't compared here. A guest beside a vacancy wasn't tried, and a large one may lie lower there. Nor was it tried on the sites of the TaN or inside that, where it may lie lower. Relaxations ran to 0.015 eV/Å, looser than the program's default, on 4 k-points with a Gaussian smearing of 0.25 eV. Each energy is a single point on 28 k-points, at a smearing of 0.15 eV, with a search for lower electronic states, extrapolated to no smearing. In those the program solves a few k-points and interpolates to the rest, which isn't its default, and the search's trials take a coarser mesh. The other cells' meshes are about as dense. The other methods are such single points on r²SCAN's lowest structures, scaled to their own volume of CoSi2: PBEsol (480 eV, lengths × 0.9993) and RPBE (480 eV, lengths × 1.0144). Neighbours are an element's atoms up to 1.25 times as far as its nearest. A segregation energy is a form's energy less that of the guest's lowest form in the perfect crystal, so a negative one means that the interface binds it. The perfect crystal's lowest form was also relaxed in r²SCAN in a cell of 324 sites. That changes its lowest energy by -0.17 eV in r²SCAN, and the segregation energies count from there. PBEsol and RPBE take r²SCAN's change. Whether the guest would dissolve or precipitate isn't tested.", "known_errors": "In our tests on 6 cases at interfaces, twice the area moved the lowest segregation energy by 0.04 eV on average (8% of the mean size, and at most 0.11 eV), and the change in the work of separation by 0.07 eV on average (8% of the mean size, and at most 0.18 eV). Harder searches on other potentials found a form over 0.05 eV lower, in the bulk or at the interface, in none of 20 random cases, and on the faces in 4 of 20. None of those tests had a compound wire or SiO2. ", "lab_check": "Too few measurements could be compared to pass or fail our segregation energies at interfaces. Against the only one, a loosely measured enthalpy at Al's interface with Al₂O₃, r²SCAN bound the guest too weakly, by 57% of the measured size.", "clean_interface": {"method": "r²SCAN", "surface_cells_of_wire_and_partner": [7, 12], "angle_between_their_shortest_lattice_vectors_deg": 10.9, "wire_strain_percent": 0, "partner_principal_strains_percent": [-2.2, -2.2], "wire_thickness_A": 15.2, "partner_thickness_A": 9.9, "wire_atoms_in_a_full_layer": 21, "wire_atoms_added_at_the_interface": 0, "wires_outer_layers": [{"atoms": 21, "spacing_from_the_partners_first_layer_A": 2.14}], "pairs_across_the_interface": {"Co-N": {"shortest_A": 2.03, "within_2.36_A": {"pairs_per_nm2": 7.0, "mean_A": 2.12}}, "Co-Ta": {"shortest_A": 3.08, "within_3.55_A": {"pairs_per_nm2": 3.5, "mean_A": 3.29}}, "Si-N": {"shortest_A": 1.7, "within_2.18_A": {"pairs_per_nm2": 14.0, "mean_A": 1.8}}, "Si-Ta": {"shortest_A": 2.53, "within_3.37_A": {"pairs_per_nm2": 12.8, "mean_A": 3.0}}}, "a_layer_of_the_wire": "It has 3 planes, over which its values are means. The outermost plane is 1.38 Å from the partner's first layer.", "work_of_parting_one_layer_within_the_wire_J_m2": 3.07, "found_by": "learned potentials' searches over translations and the number of the wire's formula units, with the lowest forms relaxed in r²SCAN. The orientation and termination were chosen, and the interface was kept sharp."}, "doubts": ["Some of these results are doubtful; see the notes after them."], "in_the_perfect_crystal": [{"form": "off its site, with one Co site left empty 2.6 Å away", "r²SCAN": {"site_without_the_guest": {"neighbours": "8 Si at a mean 2.30 Å", "Voronoi_volume_A3": 10.6}, "guest_off_that_site_A": 2.65, "guest_to_neighbours_A": {"Si": [2.49, 2.49, 2.49, 2.49, 2.51, 2.51, 2.51, 2.51], "Co": [2.62, 2.63, 2.63, 2.64, 2.64]}, "guest_Voronoi_volume_A3": 11.5, "largest_move_of_the_host_A": 0.21, "guest_Bader_charge_e": 0.97}}], "at_the_interface": [{"form": "in place of Co, 0.7 Å from the plane", "such_places_per_nm2": 1.17, "r²SCAN": {"site_without_the_guest": {"neighbours": "7 Si at a mean 2.28 Å and 4 Co at a mean 3.48 Å", "Voronoi_volume_A3": 11.5}, "guest_off_that_site_A": 1.35, "guest_to_neighbours_A": {"N": [2.0, 2.19, 2.32], "Si": [2.5, 2.59, 2.61, 2.68, 2.77, 2.82, 3.01]}, "guest_Voronoi_volume_A3": 12.1, "largest_move_of_the_host_A": 1.27, "guest_Bader_charge_e": 1.56, "segregation_energy_eV": -3.31}}, {"form": "in place of Co, 0.5 Å from the plane", "such_places_per_nm2": 1.17, "r²SCAN": {"site_without_the_guest": {"neighbours": "2 N at a mean 2.29 Å and 7 Si at a mean 2.40 Å", "Voronoi_volume_A3": 10.8}, "guest_off_that_site_A": 0.96, "guest_to_neighbours_A": {"N": [2.03, 2.08, 2.21], "Si": [2.53, 2.64, 2.66, 2.74, 2.81, 2.93, 3.12]}, "guest_Voronoi_volume_A3": 12.0, "largest_move_of_the_host_A": 0.84, "guest_Bader_charge_e": 1.67, "segregation_energy_eV": -3.14}}, {"form": "in place of Co, 1.0 Å from the plane", "such_places_per_nm2": 1.17, "r²SCAN": {"site_without_the_guest": {"neighbours": "2 N at a mean 2.17 Å and 6 Si at a mean 2.40 Å", "Voronoi_volume_A3": 10.7}, "guest_off_that_site_A": 0.48, "guest_to_neighbours_A": {"N": [1.99, 2.11], "Si": [2.6, 2.6, 2.61, 2.64, 2.85, 2.96, 2.98]}, "guest_Voronoi_volume_A3": 12.5, "largest_move_of_the_host_A": 0.64, "guest_Bader_charge_e": 1.57, "segregation_energy_eV": -3.04}}, {"form": "in place of Co, 0.9 Å from the plane", "such_places_per_nm2": 1.17, "r²SCAN": {"site_without_the_guest": {"neighbours": "1 N at a mean 2.19 Å and 7 Si at a mean 2.32 Å", "Voronoi_volume_A3": 10.8}, "guest_off_that_site_A": 0.88, "guest_to_neighbours_A": {"N": [2.02, 2.24], "Si": [2.51, 2.63, 2.79, 2.8, 2.84, 2.88, 2.91]}, "guest_Voronoi_volume_A3": 13.6, "largest_move_of_the_host_A": 1.28, "guest_Bader_charge_e": 1.59, "segregation_energy_eV": -2.05}}, {"form": "in place of Co, 0.9 Å from the plane (the roomiest site)", "such_places_per_nm2": 1.17, "r²SCAN": {"site_without_the_guest": {"neighbours": "7 Si at a mean 2.28 Å", "Voronoi_volume_A3": 11.6}, "guest_off_that_site_A": 1.33, "guest_to_neighbours_A": {"N": [2.09, 2.19], "Si": [2.44, 2.62, 2.74, 2.75, 2.84, 2.88, 2.89]}, "guest_Voronoi_volume_A3": 13.5, "largest_move_of_the_host_A": 1.18, "guest_Bader_charge_e": 1.49, "segregation_energy_eV": -1.89}}], "lowest_form": {"segregation_energy_eV": {"r²SCAN": -3.31, "PBEsol": -3.18, "RPBE": -2.97}, "agreement": "The methods agree on the sign. In r²SCAN, PBEsol and RPBE the interface binds the guest. They span 0.34 eV, or 10% of the largest."}, "cohesion": {"method": "The cell is parted between its two materials by 13 Å of vacuum, with a dipole correction, and relaxed. The change in the work of separation is the guest's energy on the faces less that in its lowest form at the interface (Rice and Wang's measure), so a positive one strengthens it and a negative one embrittles it. This is ideal brittle parting, with no plasticity, and it matters only as far as the guest gathers there. r²SCAN relaxed 3 of the potential's forms on the faces. The two materials stay joined at the cell's second interface.", "lab_check": "This sort missed its lab check, of the sign of a guest's effect on adhesion. With the guest in the lowest form that counted on either face, r²SCAN (in some cases r²SCAN+rVV10) had the right sign in 12 of 13 cases where it lowers a measured adhesion, and in 6 of 11 where it raises one (3 of 11 before we found values on oxides' faces unsound, and stopped counting them). With the guest kept on the wire's face those were 9 of 13 and 9 of 11. Most of the measurements are loose, and a bare face can be far more reactive than a real one.", "doubts": ["Some of these results are doubtful; see the notes after them."], "with_the_guest_on_the_face_of_the_wire": {"form": "in place of Co, in the outermost plane of the face of CoSi2", "r²SCAN": {"site_without_the_guest": {"neighbours": "7 Si at a mean 2.28 Å"}, "guest_off_that_site_A": 0.74, "guest_to_neighbours_A": {"Si": [2.49, 2.55, 2.58, 2.58, 2.61, 2.76, 2.81], "Co": [3.19, 3.29, 3.63, 3.98]}, "largest_move_of_the_host_A": 1.03, "guest_Bader_charge_e": 0.9, "change_in_work_function_eV": -0.34, "segregation_energy_eV": -0.91}, "change_in_work_of_separation_eV_per_guest": {"r²SCAN": 2.41, "PBEsol": 2.46, "RPBE": 2.28}, "at_this_coverage": {"r²SCAN": {"J_m2": 0.45, "percent_of_the_clean_work": 14.4}}, "agreement": "The methods agree on the sign. In r²SCAN, PBEsol and RPBE it raises the work of this parting, which isn't the easiest. They span 0.18 eV, or 7% of the largest."}, "with_the_guest_on_the_face_of_the_other_material": {"form": "1.1 Å beyond the outermost plane of the face of TaN, with one Co site left empty on the other face", "r²SCAN": {"site_without_the_guest": {"neighbours": "7 Si at a mean 2.29 Å"}, "guest_to_neighbours_A": {"N": [1.88, 1.88, 1.88]}, "largest_move_of_the_host_A": 0.21, "guest_Bader_charge_e": 2.15, "change_in_work_function_eV": -2.27, "segregation_energy_eV": -3.58}, "change_in_work_of_separation_eV_per_guest": {"r²SCAN": -0.27, "PBEsol": -0.21, "RPBE": 0.04}, "at_this_coverage": {"r²SCAN": {"J_m2": -0.05, "percent_of_the_clean_work": -1.6}}, "agreement": "In r²SCAN and PBEsol it lowers the work of separation of the interface. In RPBE the value is within 0.05 eV of zero. They span 0.31 eV, or 115% of the largest."}, "notes_on_the_results": {"doubts": ["The clean CoSi2 parts more easily within itself, so this isn't where the joint would break, and its own atoms may also gain by staying on the other face.", "So its faces are metastable, and the value of a guest that disturbs them is unsure by up to about 1.6 eV."]}}, "structure": {"about": "The lowest form at the interface, relaxed in r²SCAN, in Å, from the guest outwards. The interface is normal to z.", "cell": [[9.396, 3.255, 0.0], [-7.517, 6.51, 0.0], [-0.775, 0.227, 25.058]], "atoms": "Ta 0.00 0.00 0.00; N -0.17 -1.33 1.48; N -0.96 1.44 1.34; N 1.75 0.69 1.36; Si 2.42 -0.58 0.19; Si -0.16 -1.92 -1.73; Si -2.53 -0.61 -0.22; Si -0.27 2.67 0.12; Si 1.90 1.35 -1.49; Si -1.86 1.49 -1.50; Si -0.10 0.27 -3.00; Ta -1.39 -0.20 2.72; Ta 1.40 -0.82 2.77; Co 1.74 -2.67 -0.78; Ta 0.55 1.90 2.72; N -2.97 -0.75 1.42; N 2.65 -1.82 1.40; Co -1.99 -2.85 -0.81; N 0.78 3.48 1.29; Si -0.10 -3.99 -0.16; Ta -0.49 -2.94 2.69; Co 1.69 3.59 -0.79; Co 4.10 0.38 -0.75; N -2.12 -3.48 1.23; Co -3.94 0.54 -1.50; Co -2.01 3.71 -0.72; N 0.70 -4.00 1.37; Ta -2.31 2.51 2.64; Co -0.12 -1.88 -3.93; Co 1.76 1.35 -3.78; Si 3.68 -1.78 -1.62; N -0.15 -1.33 4.21; Ta 3.33 1.35 2.66; Co -2.01 1.37 -3.76; N -1.06 1.40 4.16; Si -3.79 -1.74 -1.88; N -3.89 1.99 1.37; Si 1.76 -2.90 -3.11; N 1.77 0.83 4.18; Si -3.91 2.45 -0.28; N 4.60 0.23 1.27; Si -2.00 -2.97 -3.18; Si 3.70 0.31 -3.10; Ta -3.27 -2.38 2.68; Ta 2.34 -3.49 2.65; Ta -4.21 0.33 2.66; Si 1.75 3.54 -3.06; Si 1.75 -0.78 -4.66; Si -1.99 3.58 -3.06; N -2.95 -0.77 4.16; Si -1.94 -0.80 -4.75; Ta 4.24 -1.34 2.70; Si -0.12 2.44 -4.62; Si -3.87 0.15 -3.59; N 2.69 -1.88 4.18; N 0.83 3.55 4.13; Co 3.63 -1.87 -3.87; Si -5.61 -0.58 -0.33; Ta -1.38 -0.24 5.61; N -2.02 -3.49 4.16; N 0.80 -4.04 4.13; Si 5.79 -0.79 0.39; Ta 1.45 -0.79 5.62; N -5.72 -0.30 1.37; Ta 0.51 1.92 5.58; Co -3.87 -1.97 -4.10; N -3.88 1.94 4.13; N 5.52 -2.34 1.29; Si -0.10 -4.07 -4.65; N 4.57 0.30 4.16; Si -5.91 1.59 -1.56; Ta -0.44 -2.96 5.60; Si 3.57 2.44 -4.71; Si -0.16 -1.86 -6.23; Ta -2.32 2.47 5.57; Si 1.71 1.39 -6.15; Si -3.87 2.50 -4.67; Si -2.03 1.39 -6.16; Ta 3.33 1.38 5.60; Ta -3.26 -2.41 5.60; Co -5.71 1.38 -3.79; Ta -4.20 0.30 5.59; Ta 2.38 -3.51 5.57; N -5.76 -0.25 4.12; Ta 4.27 -1.33 5.60; N -0.12 -1.32 7.05; Co 1.70 -0.77 -6.95; N -1.07 1.39 7.00; N 1.77 0.82 7.02; Si 5.52 -0.88 -4.68; N 5.52 -2.41 4.14; Co -2.04 -0.75 -7.02; Co -0.16 2.47 -6.93; Si 3.59 -1.88 -6.19; Ta -7.02 0.82 2.62; N -2.94 -0.77 7.05; Si -3.93 -1.85 -6.34; Si 7.38 -1.81 -1.61; Si -0.16 0.33 -7.76; N 2.72 -1.88 7.03; Ta 7.10 -1.87 2.66; N 0.83 3.55 6.97; Co -0.15 -4.05 -6.93; N -1.98 -3.48 7.01; N 0.82 -4.05 7.02; Co 3.55 2.51 -6.99; N -3.88 1.91 7.01; Co -3.92 2.45 -6.95; N 4.59 0.28 7.04; Si 1.72 -2.95 -7.70; Si 3.57 0.31 -7.69; Si -2.03 -2.96 -7.69; Si -5.80 1.39 -6.15; Co 7.41 -1.90 -3.86; Ta 0.53 1.89 8.42; Ta -1.36 -0.20 8.54; Ta 1.48 -0.82 8.53; Si 1.68 3.57 -7.76; Si -2.05 3.54 -7.70; Si -3.95 0.31 -7.80; Co 5.47 -0.80 -6.95; Ta -7.01 0.84 5.57; Ta -0.37 -2.93 8.53; N -5.77 -0.25 7.03; Ta -2.33 2.48 8.47; Ta 7.09 -1.87 5.56; N 5.53 -2.42 7.00; Ta 3.32 1.33 8.53; Si 1.63 -0.76 -9.24; Ta -3.23 -2.41 8.52; Ta 2.40 -3.51 8.45; Ta -4.22 0.29 8.53; Si -2.06 -0.73 -9.28; Si -0.21 2.50 -9.25; Ta 4.31 -1.38 8.53; Si 7.37 -1.87 -6.18; N -1.06 1.50 9.80; N -0.11 -1.27 9.93; N 1.66 0.82 9.88; Si -0.17 -4.02 -9.23; Co -0.21 0.36 -10.09; Si 3.50 2.54 -9.27; N -2.94 -0.77 9.78; N 0.75 3.51 9.69; Si -3.98 2.45 -9.24; N 2.74 -1.96 9.90; N -1.94 -3.51 9.74; Co 3.50 0.32 -9.96; Co 1.69 -2.93 -10.00; Co -2.06 -2.97 -9.98; Si 5.42 -0.83 -9.21; N -3.87 1.96 9.88; N 4.61 0.26 9.78; N -1.84 4.09 9.85; Co -2.13 3.55 -10.00; Co 1.63 3.61 -10.11; Si -0.20 -1.82 -10.77; Co -3.98 0.30 -10.19; Si 1.66 1.45 -10.84; Ta -7.03 0.83 8.51; Si -0.63 2.99 10.67; Si 0.93 -0.39 11.11; Ta 7.12 -1.84 8.41; Si -2.07 1.42 -10.89; Si -3.98 -1.94 -10.42; N -5.82 -0.31 9.78; Si 3.53 -1.81 -10.78; Si -2.92 -0.51 11.47; Si -1.30 -3.69 11.33; Co 1.04 1.72 11.93; Si 2.96 2.85 11.39; N -6.62 2.45 9.85; Co -0.94 -1.57 12.03; Co -2.93 1.80 11.74; Co 2.77 -1.54 11.88; Si 4.60 -0.11 11.44; Si -4.96 2.92 10.96; Si -0.21 0.46 -12.39; Si -5.90 1.47 -10.88; Si 1.69 -2.78 -12.25; Si 3.54 0.37 -12.21; Si -2.10 -2.89 -12.23; Si 1.58 3.67 -12.40; Si -4.03 0.67 -12.41; Si 7.24 -1.86 -10.83; Co -3.95 -1.58 -12.52; Co 6.21 -1.69 11.92; Si 5.26 -2.93 -12.21; Co -6.78 1.91 11.79"}, "notes_on_the_results": {"doubts": ["A form that counts at the interface moves three or more of the host's atoms by over 0.6 Å in this narrow cell, so its energy may depend on the coverage. "]}, "run_times": ["relaxations with the learned potential PET-MAD, which propose the guest's sites, 3 runs (96 to 189 atoms): 99 to 731 s each on 16 vCPUs (AMD EPYC).", "r²SCAN relaxation, 16 runs (96 to 189 atoms): 70 to 2,184 s each on 8 vCPUs (AMD EPYC, Intel Xeon).", "r²SCAN single point, with a search for lower electronic states, in the DFT code, 4 runs (96 atoms): 340 to 707 s each on 8 vCPUs (AMD EPYC, Intel Xeon).", "PBEsol stresses of the perfect crystal, for its lattice, in the DFT code (3 atoms): 6 s on 16 vCPUs (AMD EPYC).", "PBEsol single point, with a search for lower electronic states, in the DFT code, 2 runs (96 atoms): 275 to 527 s each on 8 vCPUs (AMD EPYC, Intel Xeon).", "RPBE stresses of the perfect crystal, for its lattice, in the DFT code (3 atoms): 6 s on 16 vCPUs (AMD EPYC).", "RPBE single point, with a search for lower electronic states, in the DFT code, 2 runs (96 atoms): 215 to 225 s each on 8 vCPUs (AMD EPYC, Intel Xeon).", "r²SCAN single point, with a search for lower electronic states, in the DFT code (189 atoms): 3,521 s on 16 vCPUs (Intel Xeon).", "r²SCAN single point, with a search for lower electronic states, in the DFT code, 9 runs (189 to 324 atoms): 74 to 269 s each on one H100.", "PBEsol single point, with a search for lower electronic states, in the DFT code, 3 runs (189 atoms): 28 to 58 s each on one H100.", "PBEsol single point, with a search for lower electronic states, in the DFT code, 2 runs (189 atoms): 30 to 63 s each on one H200.", "RPBE single point, with a search for lower electronic states, in the DFT code, 3 runs (189 atoms): 32 to 96 s each on one H100.", "RPBE single point, with a search for lower electronic states, in the DFT code, 2 runs (189 atoms): 41 to 115 s each on one H200.", "r²SCAN relaxation (189 atoms): 17 s on one H200.", "r²SCAN relaxation, 6 runs (189 to 324 atoms): 14 to 30 s each on one H100.", "r²SCAN relaxation (189 atoms): 1,781 s on 16 vCPUs (Intel Xeon Platinum 8124M).", "r²SCAN single point, with a search for lower electronic states, in the DFT code (189 atoms): 285 s on one H200."]}